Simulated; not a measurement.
{"formula": "AcAg2HgF8", "space_group": "P-1", "property": "magnetic ground state among collinear orders", "method": {"name": "r²SCAN", "program": "dft", "known_error": "On oxides and halides that come out as metals without a U in our tests, it told rightly whether a magnet has a net moment or is an antiferromagnet in 25 of 44, and gave moments to 32 of 38 that have no magnetic order."}, "notes": ["The moments are spins alone, and a site's is that within a sphere whose radius is about 0.4 of its atom's shortest bond.", "A label such as F1 counts that element's sites, in the structure's order.", "The values with spin–orbit coupling rest on a further run, with no atom moved and the spins started along c. All the others leave it out.", "Without a U, r²SCAN can turn an insulating oxide or halide with moments into a metal.", "r²SCAN can give a metal moments that are too large, or that the real one lacks, and can choose the wrong order."], "caution": "Some of these results are doubtful; see the notes after them.", "structure": {"cell": {"a": 4.13, "b": 5.578, "c": 8.166, "alpha": 86.02, "beta": 90.19, "gamma": 86.79}, "sites": [["Ag", "2i", 0.5013, 0.5033, 0.773], ["Hg", "1a", 0, 0, 0], ["Ac", "1b", 0, 0, 0.5], ["F", "2i", 0.0596, 0.7586, 0.7723], ["F", "2i", 0.0681, 0.7433, 0.2646], ["F", "2i", 0.4259, 0.2398, 0.9842], ["F", "2i", 0.4718, 0.2512, 0.4685]], "relaxed_in": "r²SCAN", "starting_structure": "a calculated one from the Alexandria database"}, "values": {"magnetic_order": "ferromagnetic", "kind_of_order_is_decided_in_this_method": false, "net_moment_μB_per_formula_unit": 1.0, "magnetisation_T": 0.062, "site_moments_μB": {"Ag": 0.32, "F1": 0.04, "F2": 0.04, "F3": 0.05}, "spin_polarisation_at_fermi_level_percent": -100, "whole_band_gap_of_the_insulating_spin_eV": 2.21, "with_spin_orbit": {"sizes_of_spin_moments_μB": {"Ag": 0.32}, "net_spin_moment_μB_per_formula_unit": 0.98}, "without_it_on_the_same_k_points": {"sizes_of_spin_moments_μB": {"Ag": 0.32}, "net_spin_moment_μB_per_formula_unit": 1.0}, "list_of_orders": [{"order": "parallel spins", "energy_meV_per_magnetic_atom": 0}, {"order": "spins opposed in none of the Ag–Ag pairs at 3.71 Å, all at 4.46 Å and none at 5.57 Å", "energy_meV_per_magnetic_atom": 2.9}, {"order": "spins opposed in none of the Ag–Ag pairs at 3.71 Å, none at 4.46 Å and 2/3 at 5.57 Å", "energy_meV_per_magnetic_atom": 3.2}, {"order": "spins opposed in all of the Ag–Ag pairs at 3.71 Å, none at 4.46 Å and 2/3 at 5.57 Å", "energy_meV_per_magnetic_atom": 3.2}]}, "ground_state": {"method": "r²SCAN", "program": "dft", "energy_above_hull_meV_per_atom": 79}, "notes_on_the_results": {"notes": ["By their coarse meshes of k-points, the list's energies can be several meV off.", "The polarisation is averaged over about 0.1 eV, and is negative since it favours the minority spin.", "The magnetic order is undecided, since the lowest states are too close to rank with confidence. One of them has opposed spins and no net moment, and the values are for another.", "This is the lowest state found from 18 collinear starts. The list's distances and energies, per Ag, are from rougher runs with fewer k-points, on the structure relaxed from parallel spins. With the full k-points, and relaxed only where that promised a gain, the best other state lies 2.8 meV per Ag higher. The list leaves out further states, from +4.4 up.", "The ground state's Fermi level lies about 0.2 eV above a gap of about 0.5 eV, with 1 electron between them for every 12 atoms, and about 0.1 eV below a gap of about 1.5 eV, with 1 hole between them for every 12 atoms. It is a half-metal, with its gap in the majority spin."]}}